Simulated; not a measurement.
{"film": "amorphous HfAl₂O₅", "guest": "Ni", "charge": "+2", "method": "Plane-wave PAW DFT in our DFT code, at Γ, in fixed periodic cells with one added atom of the guest. Many starts were proposed by a learned potential, and r²SCAN found every structure here, with a cutoff of 330 eV, coarse grids and a held total spin. Energies are single points at those structures, with a free spin and the program's search for lower electronic states, in r²SCAN, r²SCAN+rVV10 and PBEsol at 570 eV, and in HSE06 and DD-PBE0 at 510 eV. (The cutoffs are smooth, and the program's warnings quote their upper ends, 10% higher.) Another method may prefer another site, spin or path than r²SCAN's. DD-PBE0 is PBE0 with 1/ε∞ of exact exchange, here 0.3. A full shell with a wide gap was tested for a magnetic state only in r²SCAN. There is no spin–orbit coupling, and no thermal or zero-point term. A cell's highest filled and lowest empty Kohn–Sham levels are given where they lie at the guest, shifted for its images, which can put them outside the gap.", "cells": "The film is modelled by 6 periodic cells, with no surface, which were chosen from 8 for a low energy and a wide gap. First the learned potential PET-MAD-S 1.6 quenched them from the melt at a median rate of about 70 K/ps, with springs to keep hot anions from pairing. r²SCAN, in an earlier build of our DFT code, then aged each by keeping whichever of over 100 local disturbances lowered it, and r²SCAN+rVV10 relaxed it to zero stress. This record uses 2 of them.", "check_against_measurements": "This film and charge haven't been checked. In the method's main check, which it missed, singly charged ions' barriers in SiO₂ and As₂Se₃ were about a quarter too low. Six looser comparisons were from 56% too low to 31% too high, and four disputed or doubtful measurements were missed by factors of 2 to 9.", "known_errors": "Cells' barriers scatter by a median 21% of their mean. A missed chain leaves a barrier too high, and a missed site too low. Searched twice as hard from another seed, 11 barriers under 2.8 eV moved by a mean of 7% (37% at worst). Higher ones are usually too high: 11 moved by a mean of 12% (39% at worst), mostly downwards. The RPA, at r²SCAN's structures, differed from 113 full shells' barriers by a mean of 4%, and VASP's r²SCAN from 14 barriers by 1%. In cells four times as large, 9 barriers at charge +1 moved by a mean of 1.4%, and 3 other saddles weren't found again. Real films have rarer and deeper traps, and other defects, than a few small cells do.", "film_alone": {"atoms_in_a_cell": {"Al": 28, "Hf": 14, "O": 70}, "density_g_per_cm3": 5.83, "r²SCAN_permittivity_at_Γ_as_a_median_of_three_cells": {"static": 13.56, "optical": 3.38}, "gap_at_Γ_eV": {"r²SCAN": 4.77, "r²SCAN+rVV10": 4.72, "PBEsol": 4.12, "HSE06": 5.89, "DD-PBE0": 7.15}}, "definitions": "A cell's barrier is the highest top on the lowest chain of hops found that takes the guest from its lowest site to a site at least 10 Å away, and counts from the lowest site. The search, in r²SCAN, pulled the guest from the low sites in many directions, ran elastic bands between some of them, converged the saddles that mattered, and relaxed to both sides of each. The other methods were run only at the first site and r²SCAN's one or two highest tops, so they can miss their own highest. It's that atom's own barrier, with no field and no other defect. The charge is the whole cell's, and the barrier has no correction for its images. The film's strain energy is that of its atoms as they stand, with the guest taken away, over the untouched film. Its lasting change compares the last site with the first, each emptied and relaxed. Two of the film's atoms count as bonded up to 0.33 Å over their covalent radii's sum, unless both are Si, Ge, B or P and they share two or more N, O or C neighbours. A bond is listed as broken or made only if their distance also changes by over 0.5 Å, and a metal's contacts with metals, Si or Ge aren't listed.", "this_charge's_mean_energy_over_the_stablest_at_mid-gap_eV": {"r²SCAN": 0.08, "HSE06": 0.0}, "methods_spread_percent_of_r²SCAN's": 14, "methods_agree_on_the_cells'_order": true, "by_cell": {"cell 1": {"search": "12 paths that a learned potential proposed, 426 pulls and 17 bands met 219 sites and 67 converged saddles, in 16,257 force calls, of which the last 4,088 gained little or nothing.", "r²SCAN": {"lowest_site": {"film's_bonds_changed": {"broken": {"Al–O": 11, "Hf–O": 4}, "made": {"Al–O": 5, "Hf–O": 5}}, "neighbours_Å": "O 1.92, O 1.98, O 2.00, O 2.03, O 2.13", "guest's_Bader_charge_e": 1.26, "cell's_moment_μB": 2.0, "guest's_Hirshfeld_moment_μB": 1.64, "highest_filled_level": {"over_the_film's_valence_edge_eV": -0.04, "share_on_the_guest": 0.37}, "lowest_empty_level": {"over_the_film's_valence_edge_eV": 2.56, "share_on_the_guest": 0.79}, "film's_strain_energy_eV": 0.88, "atoms_within_3.6_Å_of_the_guest_xyz": "O -0.98 -1.44 -0.80; O 1.71 -0.96 -0.26; O -0.44 -0.28 1.93; O 1.07 1.41 -1.00; O -1.34 1.62 0.35; Al 0.19 2.57 0.05; Hf 0.72 -2.54 -0.98; Al -2.10 0.59 1.79; O 0.96 2.11 1.67; Al 0.86 0.72 2.70; Hf 3.04 0.63 -0.78; O -3.29 -0.39 0.74; O 0.23 -3.35 0.93; Hf -2.80 -2.15 -0.50; Al -2.28 2.67 -0.80"}, "highest_top": {"distance_from_the_lowest_site_Å": 9.8, "film's_bonds_changed_since_then": {"broken": {"Al–O": 2, "Hf–O": 1}, "made": {"Al–O": 3}}, "neighbours_Å": "O 1.93, O 2.01, O 2.01, O 2.17, O 2.25, O 2.39, Al 2.53, Hf 2.63", "guest's_Bader_charge_e": 1.22, "cell's_moment_μB": 2.0, "guest's_Hirshfeld_moment_μB": 1.62, "highest_filled_level": {"over_the_film's_valence_edge_eV": -0.2, "share_on_the_guest": 0.56}, "lowest_empty_level": {"over_the_film's_valence_edge_eV": 2.27, "share_on_the_guest": 0.81}, "film's_strain_energy_eV": 2.05, "atoms_within_3.6_Å_of_the_guest_xyz": "O 1.28 1.38 0.43; O -1.37 1.29 -0.72; O -0.69 -1.82 -0.53; O 0.67 -1.04 1.79; O 0.77 0.17 -2.11; O -0.63 1.36 1.86; Al -0.19 2.48 0.29; Al 0.95 -2.28 0.55; Al 1.01 0.74 2.28; Hf -1.00 -0.61 -2.36; O 2.07 -1.55 -0.61; O -2.92 -0.14 1.03; Al -3.05 0.66 -0.51; Al -2.34 1.12 2.15; Hf 2.66 -0.35 -2.23; Al 3.04 1.78 0.55"}, "hops": [{"top_eV": 1.01, "neighbours_at_the_top_Å": "O 1.84, O 1.90, O 2.00, O 2.02", "next_site_eV": 0.06, "neighbours_there_Å": "O 1.96, O 1.98, O 1.98, O 2.07, O 2.17, O 2.30, Al 2.45", "guest_moves_Å": 0.2, "film's_largest_move_Å": 0.9, "lesser_sites_passed": 4}, {"top_eV": 1.92, "neighbours_at_the_top_Å": "O 1.88, O 1.91, O 1.95, O 2.08", "next_site_eV": 0.43, "neighbours_there_Å": "O 2.02, O 2.02, O 2.07, O 2.13", "guest_moves_Å": 7.1, "film's_largest_move_Å": 0.9, "lesser_sites_passed": 7}, {"top_eV": 1.04, "neighbours_at_the_top_Å": "O 1.97, O 1.99, O 2.06, O 2.47, O 2.48", "next_site_eV": 0.61, "neighbours_there_Å": "O 1.94, O 1.98, O 2.08, O 2.18, O 2.22", "guest_moves_Å": 2.3, "film's_largest_move_Å": 0.7, "lesser_sites_passed": 1}, {"top_eV": 1.02, "neighbours_at_the_top_Å": "O 1.96, O 1.96, O 2.05, O 2.48", "next_site_eV": 0.37, "neighbours_there_Å": "O 2.01, O 2.08, O 2.16, O 2.34, O 2.34, O 2.47", "guest_moves_Å": 2.0, "film's_largest_move_Å": 0.7}, {"top_eV": 0.96, "neighbours_at_the_top_Å": "O 1.97, O 1.98, O 2.05, O 2.33", "next_site_eV": 0.61, "neighbours_there_Å": "O 1.94, O 1.97, O 2.08, O 2.18, O 2.22", "guest_moves_Å": 2.1, "film's_largest_move_Å": 0.7, "lesser_sites_passed": 1}, {"top_eV": 2.04, "neighbours_at_the_top_Å": "O 1.93, O 2.01, O 2.01, O 2.17, O 2.25, O 2.39, Al 2.53, Hf 2.63", "next_site_eV": 1.75, "neighbours_there_Å": "O 1.89, O 2.03, O 2.04, O 2.08, O 2.18, O 2.30, Al 2.41, Hf 2.57", "guest_moves_Å": 2.6, "film's_largest_move_Å": 0.4, "lesser_sites_passed": 1}], "film's_bonds_changed_at_the_end": {"broken": {"Al–O": 2, "Hf–O": 1}, "made": {"Al–O": 3}}, "lasting_change_in_the_film_eV": 0.17}}, "cell 2": {"search": "8 paths that a learned potential proposed, 677 pulls and 24 bands met 265 sites and 57 converged saddles, in 24,770 force calls, of which the last 5,508 gained little or nothing. It had gone on from a lower site that was found after it first ended.", "r²SCAN": {"lowest_site": {"film's_bonds_changed": {"broken": {"Al–O": 14, "Hf–O": 15}, "made": {"Al–O": 13, "Hf–O": 14}}, "neighbours_Å": "O 1.99, O 2.03, O 2.06, O 2.11, O 2.18", "guest's_Bader_charge_e": 1.3, "cell's_moment_μB": 2.0, "guest's_Hirshfeld_moment_μB": 1.69, "highest_filled_level": {"over_the_film's_valence_edge_eV": 0.01, "share_on_the_guest": 0.71}, "lowest_empty_level": {"over_the_film's_valence_edge_eV": 2.74, "share_on_the_guest": 0.82}, "film's_strain_energy_eV": 1.79, "atoms_within_3.6_Å_of_the_guest_xyz": "O 0.88 -1.73 0.43; O -0.76 0.45 1.83; O -1.87 -0.46 -0.74; O 1.25 0.84 -1.48; O 1.77 0.58 1.13; Al 0.64 1.55 2.15; Al 2.65 0.89 -0.41; Al -0.48 -2.82 1.02; O 0.15 -1.72 -2.57; Al 0.98 -2.66 -1.32; O 0.94 2.90 0.86; O -1.38 1.87 -2.20; Al -2.71 0.94 -1.56; Hf 2.62 -1.06 2.02; O -0.52 -3.40 -0.68; Al -3.12 -1.61 -0.10; O -0.71 -2.11 2.71"}, "highest_top": {"distance_from_the_lowest_site_Å": 9.8, "film's_bonds_changed_since_then": {"broken": {"Al–O": 9, "Hf–O": 3}, "made": {"Al–O": 5, "Hf–O": 2}}, "neighbours_Å": "O 1.85, O 1.91, O 2.02, O 2.15", "guest's_Bader_charge_e": 1.19, "cell's_moment_μB": 2.0, "guest's_Hirshfeld_moment_μB": 1.62, "highest_filled_level": {"over_the_film's_valence_edge_eV": 0.01, "share_on_the_guest": 0.48}, "lowest_empty_level": {"over_the_film's_valence_edge_eV": 2.27, "share_on_the_guest": 0.76}, "film's_strain_energy_eV": 4.03, "atoms_within_3.6_Å_of_the_guest_xyz": "O 0.94 -1.39 0.76; O -1.79 -0.19 -0.62; O -0.56 1.84 0.63; O 0.40 -0.94 -1.89; Al 0.70 -2.24 -0.69; Al -1.27 -0.08 -2.32; Al 1.07 1.96 1.55; O -1.01 -0.29 2.53; Al -1.89 1.03 1.79; O -0.49 1.54 -2.51; O 2.41 0.83 1.68; Al 2.57 -1.05 1.46; O 2.49 1.75 -1.15; O 3.22 -0.96 -0.46; O -0.71 -3.29 -0.63; Hf -1.24 2.98 -1.19; O -2.52 -2.16 1.22"}, "hops": [{"top_eV": 3.24, "top_is": "the highest point of a pull or a band, as no saddle converged", "neighbours_at_the_top_Å": "O 1.92, O 2.00, O 2.02, O 2.16, Hf 2.59", "next_site_eV": 1.45, "neighbours_there_Å": "O 1.99, O 2.07, O 2.08, O 2.16", "guest_moves_Å": 6.0, "film's_largest_move_Å": 1.5, "lesser_sites_passed": 1}, {"top_eV": 2.47, "neighbours_at_the_top_Å": "O 1.95, O 2.07, O 2.08, O 2.09", "next_site_eV": 2.26, "neighbours_there_Å": "O 1.91, O 1.96, O 2.08, O 2.11", "guest_moves_Å": 0.9, "film's_largest_move_Å": 1.0, "lesser_sites_passed": 3}, {"top_eV": 2.8, "neighbours_at_the_top_Å": "O 1.87, O 2.06, O 2.08, O 2.38", "next_site_eV": 2.52, "neighbours_there_Å": "O 2.04, O 2.10, O 2.10, O 2.11, O 2.48, O 2.49", "guest_moves_Å": 1.0, "film's_largest_move_Å": 0.7, "lesser_sites_passed": 2}, {"top_eV": 3.0, "neighbours_at_the_top_Å": "O 2.01, O 2.11, O 2.11, O 2.13, O 2.44", "next_site_eV": 2.69, "neighbours_there_Å": "O 1.87, O 1.95, O 2.08, O 2.11", "guest_moves_Å": 1.1, "film's_largest_move_Å": 1.2, "lesser_sites_passed": 1}, {"top_eV": 3.14, "neighbours_at_the_top_Å": "O 1.83, O 1.93, O 2.27, O 2.42, O 2.43", "next_site_eV": 0.73, "neighbours_there_Å": "O 1.95, O 1.95, O 2.00, O 2.02, O 2.03", "guest_moves_Å": 3.2, "film's_largest_move_Å": 2.0, "lesser_sites_passed": 1}, {"neighbours_at_the_top_Å": "O 1.85, O 1.91, O 2.02, O 2.15", "next_site_eV": 2.82, "neighbours_there_Å": "O 1.99, O 2.00, O 2.06, O 2.09, O 2.21, O 2.43", "guest_moves_Å": 3.0, "film's_largest_move_Å": 1.1, "lesser_sites_passed": 2}], "film's_bonds_changed_at_the_end": {"broken": {"Al–O": 8, "Hf–O": 3}, "made": {"Al–O": 5, "Hf–O": 2}}, "lasting_change_in_the_film_eV": 0.67}}}, "run_times": ["further relaxations at one charge, in r²SCAN at the searches' cutoff, in our DFT code, 2 runs (113 atoms): 136 to 158 s each on one H100.", "a stretch of the search for hops, in r²SCAN at the searches' cutoff, in our DFT code, 7 runs (113 atoms): 46 to 4,238 s each on one H100.", "searches for saddles and their ends with a learned potential, and not DFT, 6 runs (113 atoms): 166 to 341 s each on one shared H100.", "saddles from proposed paths, in r²SCAN at the searches' cutoff, in our DFT code, 3 runs (113 atoms): 154 to 550 s each on one H100.", "bands that could complete a lower chain, in r²SCAN at the searches' cutoff, in our DFT code, 3 runs (113 atoms): 59 to 77 s each on one H100.", "single points in r²SCAN, with the search for lower states, in our DFT code, 9 runs (112 to 113 atoms): 158 to 1,028 s each on 8 vCPUs (AMD EPYC 9755, Intel Xeon).", "single points in r²SCAN, then r²SCAN+rVV10, then PBEsol, with the search for lower states, in our DFT code, 5 runs (113 atoms): 265 to 382 s each on 8 vCPUs (AMD EPYC 9755).", "single points in HSE06, then DD-PBE0, with the search for lower states, in our DFT code, 5 runs (113 atoms): 40 to 53 s each on one H100.", "relaxations of the film with the guest taken out, in r²SCAN at the searches' cutoff, in our DFT code, 3 runs (112 atoms): 291 to 844 s each on 4 vCPUs (AMD EPYC 9755)."]}